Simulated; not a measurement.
{"formula": "ZnGa5Al2", "space_group": "P-1", "property": "Bader charges", "method": {"name": "r²SCAN, with Bader's analysis of the density", "program": "our DFT code", "known_error": "In our tests on over 100 crystals, our DFT code's and VASP's mean charges of an element differed by 0.01 e in the median, and by about 0.3 e at most, in perchlorates, where our DFT code's match a calculation with all the electrons."}, "notes": ["Sites are numbered by element in the order of the structure's list, and are given only where an element's atoms differ by 0.05 e or more.", "A Bader charge is not an oxidation state: in a salt it's usually smaller, and in an alloy it also counts how the atoms share the space.", "Our own script averages the atoms' charges, and gives any maximum of the density on a bond between two like atoms of a non-metal or metalloid to those atoms.", "Electrons between the atoms, as in an electride, count as an atom's unless the density has a maximum there."], "caution": "The crystal's structure or ground state is in some doubt; see the notes after the results.", "values": {"mean_charges_e": {"Zn": -0.03, "Ga": -0.27, "Al": 0.69}, "charges_of_unlike_sites_e": {"Ga1": -0.2, "Ga2": -0.2, "Ga3": -0.39, "Ga4": -0.2, "Ga5": -0.36}, "mean_basin_volumes_Å3": {"Zn": 15.8, "Ga": 18.1, "Al": 13.8}}, "structure": {"cell": {"a": 5.614, "b": 5.599, "c": 5.618, "alpha": 63.93, "beta": 62.23, "gamma": 63.84}, "sites": [["Zn", "1a", 0, 0, 0], ["Ga", "1b", 0, 0, 0.5], ["Ga", "1c", 0, 0.5, 0], ["Ga", "1d", 0.5, 0, 0], ["Ga", "1g", 0, 0.5, 0.5], ["Ga", "1h", 0.5, 0.5, 0.5], ["Al", "1e", 0.5, 0.5, 0], ["Al", "1f", 0.5, 0, 0.5]], "relaxed_in": "r²SCAN", "starting_structure": "a calculated one from the Alexandria database"}, "ground_state": {"method": "r²SCAN", "program": "our DFT code", "energy_above_hull_meV_per_atom": 117, "magnetic_order": "none"}, "notes_on_the_results": {"notes": ["The remaining notes are on the crystal's structure and ground state.", "Started from a learned potential's guess instead, DFT relaxes the crystal into another form, with space group C2/m and 17.40 Å³ per atom, which is 5 meV per atom lower, and which the energy above the hull doesn't count."]}, "run_times": {"this_property": ["Our DFT code, r²SCAN single point with Bader charges (8 atoms, 9×9×9 k-mesh): 19 s on 16 vCPUs (AMD EPYC)."]}}